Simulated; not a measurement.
{"formula": "MgCr2Ge4O12", "space_group": "C2", "property": "Bader charges", "method": {"name": "r²SCAN+U (U = 1 eV on Cr), with Bader's analysis of the density", "program": "our DFT code", "known_error": "In our tests on over 100 crystals, our DFT code's and VASP's mean charges of an element differed by 0.01 e in the median, and by about 0.3 e at most, in perchlorates, where our DFT code's match a calculation with all the electrons."}, "notes": ["Sites are numbered by element in the order of the structure's list, and are given only where an element's atoms differ by 0.05 e or more.", "A Bader charge is not an oxidation state: in a salt it's usually smaller, and in an alloy it also counts how the atoms share the space.", "Our own script averages the atoms' charges, and gives any maximum of the density on a bond between two like atoms of a non-metal or metalloid to those atoms.", "The remaining notes are on the crystal's structure and ground state.", "In our tests on oxides, the gap in r²SCAN with a U missed measured ones by 0.5 eV on average, and was about as often too wide as too narrow.", "r²SCAN+U can choose the wrong magnetic order, or give one to a crystal that really has none."], "caution": "The crystal's structure or ground state is in some doubt; see the notes after the results.", "values": {"mean_charges_e": {"Mg": 1.77, "Cr": 1.93, "Ge": 2.51, "O": -1.31}, "charges_of_unlike_sites_e": {"O1": -1.24, "O2": -1.34, "O3": -1.34, "O4": -1.27, "O5": -1.36, "O6": -1.28}, "mean_basin_volumes_Å3": {"Mg": 5.1, "Cr": 7.9, "Ge": 7.6, "O": 14.4}}, "structure": {"cell": {"a": 10.26, "b": 8.688, "c": 5.431, "beta": 112.46}, "sites": [["Mg", "2a", 0, -0.0005, 0], ["Cr", "2a", 0, 0.6341, 0], ["Cr", "2b", 0, 0.8098, 0.5], ["Ge", "4c", 0.2046, 0.3208, 0.985], ["Ge", "4c", 0.2143, 0.1266, 0.5056], ["O", "4c", 0.1028, 0.6445, 0.3939], ["O", "4c", 0.1076, 0.8158, 0.8995], ["O", "4c", 0.1187, 0.9572, 0.4131], ["O", "4c", 0.139, 0.2563, 0.6584], ["O", "4c", 0.1444, 0.1851, 0.1588], ["O", "4c", 0.1578, 0.5057, 0.0254]], "relaxed_in": "r²SCAN+U (U = 1 eV on Cr)", "starting_structure": "a calculated one from the Materials Project"}, "ground_state": {"method": "r²SCAN+U", "program": "our DFT code", "energy_above_hull_meV_per_atom": 59, "magnetic_order": "ferromagnetic", "kind_of_order_is_decided_in_this_method": false}, "notes_on_the_results": {"notes": ["The remaining notes are on the crystal's structure and ground state.", "The magnetic order is undecided, since the lowest states are too close to rank with confidence.", "The gap depends on the order: in r²SCAN+U and on the same k-points, another state, with opposed spins and no net moment, has a gap that is 0.12 eV wider."]}, "run_times": {"this_property": ["Our DFT code, r²SCAN+U single point with Bader charges (19 atoms, 240 k-points, spin-polarised): 45 s on 16 vCPUs (AMD EPYC)."]}}